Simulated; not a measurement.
{"material": "amorphous SiO₂/largely crystalline HfO₂ with an oxide layer of 75% Ga and 25% Eu", "family": "dipole layers between amorphous silica and largely crystalline hafnia", "design": {"dopant": "Eu", "codopant": "Ga", "share": 75}, "added_cations_1e14_per_cm2": {"Eu": 1.81, "Ga": 5.44}, "method": "Learned potentials made this structure. NEP89 quenched the two films, and PET-MAD relaxed them, and then, with every mass set to 25 u, melted the middle of the stack at 5000 K, held it at 3200 K for 4.5 ps, cooled it to 1400 K in 9 ps and then to 100 K, and relaxed it. r²SCAN in VASP at 420 eV (PAW, Γ point, dipole correction) then relaxed it for up to 12 steps, towards 0.12 eV/Å. Atoms tagged 0 stayed where the potentials put them, and those tagged 2 moved as one body. A threshold shift is the vacuum step of a blank, which is the same stack with a layer of HfO₂, less this stack's. The learned potential is poor for open 4f shells, so it melted Y in place of Eu, and only the DFT relaxation tells the two apart. There Eu is trivalent, with its 4f electrons held in the core, so their levels are left out of the gap. Our DFT code has no PAW file of Eu, Gd or Yb with 4f in the core, so VASP calculated these cells. The undoped ones are our DFT code's.", "check_against_measurements": "This method missed its check: for six elements, differences between mean shifts were 0.32 V off, where 0.25 was allowed and predicting no change gives 0.44. That supports a large change's direction, and not its size. The other quantities are unchecked. No measured shift was compared for Eu. No measured shift was compared for Ga.", "limits": "There is no silicon channel, gate metal or fixed charge, and the layer was put at the interface by hand. The potentials have no explicit long-range electrostatics. PET-MAD's energies favour large dipoles more than r²SCAN's do, so it probably exaggerates differences between layers. The slab's free faces can set its gap. The melt's height is fixed by an assumed volume for each oxide, which the added thickness mostly repeats.", "note": "This is one small glass. Its step scatters from glass to glass by 0.6 to 1.2 V, depending on the layer, so only the mean of many is a prediction. A state's shares are of its weight inside VASP's PAW spheres, and another division would give other shares.", "zero_of_the_shifts": "The blank only adds HfO₂ to HfO₂, which should shift nothing, yet its vacuum step lies 0.26 ± 0.05 V from that of the stack with no layer, for an unknown cause. So the zero of these shifts is unsure by about that much, and those from the blank were mostly more negative than the measured ones. This layer's mean shift is negative from the blank and positive from the stack with no layer, so the calculation doesn't show which way it moves a threshold.", "threshold_shift_of_all_cells_V": {"mean": -0.096, "standard_error": 0.076, "cells": 128, "mean_from_the_stack_with_no_layer": 0.169}, "r2SCAN": {"vacuum_step_hafnia_less_silica_eV": 0.602, "slab_gap_eV": 1.453, "highest_filled_state_shares": {"O": 0.95, "Si": 0.0, "Hf": 0.05, "Eu": 0.0, "Ga": 0.0}, "lowest_empty_state_shares": {"O": 0.42, "Si": 0.12, "Hf": 0.0, "Eu": 0.0, "Ga": 0.46}, "threshold_shift_V": -2.246, "largest_force_left_eV_per_angstrom": 1.229, "dopants": {"Eu": {"effective_coordination_number": 4.67, "oxygen_bond_angstrom": 2.268, "share_of_its_oxygens_on_Si": 0.5, "share_of_its_oxygens_on_Hf": 0.5}, "Ga": {"effective_coordination_number": 3.95, "oxygen_bond_angstrom": 1.886, "share_of_its_oxygens_on_Si": 0.55, "share_of_its_oxygens_on_Hf": 0.45}}, "Si_O_Si_bridges": 38, "oxygens_on_one_Si": 19, "O_O_bonds": 0}, "structure_from_the_learned_potentials": {"cell_angstrom": [10.5, 10.5, 29.0], "elements": "O Si Si O O Si Si O O Si O O Si O O O O O Si O O O O O O O O O Si O O Si O O O Si Si O O O Si O O O Si O O Si O O Si Si Si O Si O O O O Si O O Si Si Si O Si Si O O O O O O Hf O Hf Hf O O O O Hf Hf O Hf O O O O O O Hf Hf O O Hf Hf O O Hf O O Hf Hf O O O O Hf Hf O O Hf O O Hf O O O O O Hf O O Hf O Hf O Hf O O O O Hf O O O Hf O O O O Hf O Eu O O O Ga O Ga Ga O Eu Ga O O Ga Ga O O O O", "tags": "01110100000101101000111101010101000000001111011110100011100101011101100111221122212122111222121122112212222111121121112212121211122222121122112111111111111111111111", "positions_angstrom": [[0.079, 10.281, 7.799], [9.566, 0.917, 11.818], [6.356, 4.4, 11.714], [1.037, 3.519, 9.938], [1.404, 2.57, 7.595], [7.223, 4.151, 8.804], [5.028, 10.358, 7.163], [2.867, 2.865, 5.485], [10.083, 4.404, 7.819], [9.795, 4.608, 6.207], [2.537, 8.238, 8.567], [1.607, 4.348, 12.375], [1.362, 2.436, 5.974], [9.453, 8.758, 17.882], [6.835, 9.628, 10.751], [9.0, 10.304, 5.64], [4.73, 8.082, 10.446], [5.268, 10.115, 8.742], [1.043, 3.939, 8.395], [8.203, 4.44, 5.856], [8.97, 8.995, 9.239], [3.504, 6.636, 12.114], [1.539, 1.638, 14.443], [10.228, 8.43, 15.388], [4.459, 1.349, 6.86], [9.114, 0.222, 16.259], [0.972, 0.906, 5.583], [4.056, 1.63, 13.743], [0.024, 10.211, 6.161], [1.137, 6.394, 10.181], [4.045, 9.175, 6.63], [4.272, 2.122, 12.177], [6.815, 3.069, 7.639], [0.403, 8.743, 5.64], [2.076, 5.134, 8.0], [9.358, 0.05, 8.851], [3.682, 5.298, 8.222], [0.218, 3.483, 5.447], [10.279, 6.094, 5.757], [7.656, 1.917, 5.52], [4.523, 6.532, 10.856], [6.678, 4.022, 15.195], [5.959, 5.921, 11.27], [5.348, 1.103, 11.541], [0.621, 7.326, 6.38], [3.983, 5.446, 9.781], [10.147, 10.168, 12.613], [6.574, 0.1, 12.046], [6.583, 7.848, 8.695], [2.228, 7.192, 6.17], [10.11, 9.512, 16.543], [4.264, 2.882, 6.331], [7.805, 0.562, 6.385], [8.265, 0.832, 7.93], [2.8, 0.63, 14.372], [6.863, 3.685, 10.259], [7.867, 5.555, 8.551], [6.435, 10.212, 6.381], [4.238, 3.925, 7.588], [7.269, 5.247, 14.313], [4.31, 6.599, 7.468], [8.683, 5.919, 14.784], [3.308, 7.849, 7.179], [1.347, 3.036, 11.473], [1.197, 7.814, 9.407], [9.627, 0.872, 10.168], [7.058, 3.302, 6.068], [5.891, 8.937, 9.657], [6.563, 8.488, 17.62], [5.545, 3.432, 5.451], [0.199, 7.421, 7.965], [0.046, 2.228, 12.025], [9.604, 7.421, 19.948], [6.908, 3.808, 19.808], [4.139, 3.847, 22.028], [0.257, 3.85, 23.502], [5.601, 9.081, 19.432], [3.09, 7.323, 17.388], [5.554, 5.602, 21.545], [3.025, 5.597, 21.739], [2.699, 0.346, 23.55], [6.164, 6.403, 14.061], [6.803, 2.096, 23.128], [0.372, 5.783, 19.429], [8.276, 5.597, 21.74], [6.804, 9.096, 23.128], [1.692, 0.246, 19.606], [4.31, 2.003, 17.908], [2.552, 9.804, 13.427], [7.948, 7.345, 23.552], [5.508, 3.85, 23.5], [5.552, 2.1, 21.542], [3.153, 3.752, 18.03], [1.554, 9.094, 23.129], [6.9, 7.376, 19.876], [3.307, 3.571, 15.976], [1.554, 5.596, 23.13], [4.14, 7.347, 22.029], [1.743, 6.728, 16.194], [4.066, 5.631, 17.868], [1.553, 2.096, 23.128], [0.258, 0.35, 23.501], [4.392, 7.359, 19.857], [9.391, 3.847, 22.028], [9.39, 7.348, 22.028], [0.257, 7.351, 23.504], [0.303, 2.101, 21.544], [9.247, 2.189, 18.035], [9.681, 0.313, 19.903], [0.116, 6.498, 14.917], [5.557, 5.648, 19.439], [3.026, 9.096, 21.74], [1.694, 2.184, 17.894], [8.216, 3.944, 18.33], [7.949, 0.346, 23.55], [9.696, 3.869, 19.894], [8.082, 7.276, 18.324], [4.371, 3.836, 19.779], [2.698, 7.344, 23.552], [3.025, 2.099, 21.739], [9.471, 5.664, 17.978], [8.275, 9.098, 21.74], [2.844, 0.466, 17.967], [2.7, 3.846, 23.553], [1.686, 4.398, 19.134], [9.389, 0.348, 22.027], [4.451, 0.371, 19.914], [5.76, 2.038, 19.398], [6.929, 5.604, 17.938], [4.139, 0.348, 22.027], [5.507, 0.351, 23.5], [0.305, 5.601, 21.545], [8.276, 2.098, 21.738], [5.507, 7.35, 23.503], [0.373, 9.17, 19.384], [0.304, 9.1, 21.544], [1.069, 9.84, 17.317], [6.262, 0.424, 16.163], [6.804, 5.596, 23.129], [5.554, 9.1, 21.545], [4.047, 9.232, 17.966], [6.858, 0.328, 18.983], [7.95, 3.846, 23.552], [0.231, 1.993, 19.36], [6.811, 2.572, 17.568], [5.351, 2.441, 15.756], [7.515, 4.503, 12.786], [3.39, 0.358, 15.865], [0.553, 4.568, 15.059], [1.73, 3.303, 15.081], [0.888, 7.25, 13.097], [1.692, 6.085, 11.894], [1.063, 9.087, 12.45], [7.957, 0.999, 12.206], [4.836, 7.926, 13.645], [7.792, 0.861, 17.357], [1.091, 8.918, 10.575], [5.021, 3.582, 12.159], [5.37, 9.385, 16.442], [8.313, 7.43, 8.702], [6.038, 9.68, 13.243], [4.316, 8.057, 15.737], [1.572, 7.438, 18.926], [2.787, 2.196, 11.491]]}, "structure_after_r2SCAN": {"cell_angstrom": [10.5, 10.5, 29.0], "elements": "O Si Si O O Si Si O O Si O O Si O O O O O Si O O O O O O O O O Si O O Si O O O Si Si O O O Si O O O Si O O Si O O Si Si Si O Si O O O O Si O O Si Si Si O Si Si O O O O O O Hf O Hf Hf O O O O Hf Hf O Hf O O O O O O Hf Hf O O Hf Hf O O Hf O O Hf Hf O O O O Hf Hf O O Hf O O Hf O O O O O Hf O O Hf O Hf O Hf O O O O Hf O O O Hf O O O O Hf O Eu O O O Ga O Ga Ga O Eu Ga O O Ga Ga O O O O", "tags": "01110100000101101000111101010101000000001111011110100011100101011101100111221122212122111222121122112212222111121121112212121211122222121122112111111111111111111111", "positions_angstrom": [[0.079, 10.281, 7.799], [9.513, 1.049, 11.74], [6.516, 4.561, 11.632], [1.012, 3.637, 9.945], [1.404, 2.57, 7.595], [7.306, 4.177, 8.758], [5.028, 10.358, 7.163], [2.867, 2.865, 5.485], [10.083, 4.404, 7.819], [9.795, 4.608, 6.207], [2.537, 8.238, 8.567], [1.599, 4.401, 12.44], [1.362, 2.436, 5.974], [9.386, 9.472, 17.234], [6.831, 9.693, 10.754], [9.0, 10.304, 5.64], [4.724, 8.119, 10.474], [5.268, 10.115, 8.742], [1.043, 3.939, 8.395], [8.203, 4.44, 5.856], [8.977, 9.007, 9.261], [3.548, 6.556, 12.07], [1.564, 2.105, 14.076], [10.622, 9.039, 14.962], [4.459, 1.349, 6.86], [9.02, 0.826, 15.587], [0.972, 0.906, 5.583], [4.085, 1.908, 13.482], [0.024, 10.211, 6.161], [1.158, 6.431, 10.212], [4.045, 9.175, 6.63], [4.345, 2.324, 11.942], [6.815, 3.069, 7.639], [0.403, 8.743, 5.64], [2.076, 5.134, 8.0], [9.358, 0.05, 8.851], [3.682, 5.298, 8.222], [0.218, 3.483, 5.447], [10.279, 6.094, 5.757], [7.656, 1.917, 5.52], [4.567, 6.537, 10.822], [7.283, 4.744, 15.353], [6.077, 6.01, 11.056], [5.374, 1.278, 11.286], [0.621, 7.326, 6.38], [3.998, 5.442, 9.771], [10.038, 10.278, 12.505], [6.536, 0.278, 11.948], [6.589, 7.878, 8.713], [2.228, 7.192, 6.17], [10.136, 10.227, 15.958], [4.264, 2.882, 6.331], [7.805, 0.562, 6.385], [8.265, 0.832, 7.93], [2.759, 1.031, 14.078], [7.084, 3.755, 10.256], [7.876, 5.602, 8.45], [6.435, 10.212, 6.381], [4.238, 3.925, 7.588], [7.445, 5.819, 14.1], [4.31, 6.599, 7.468], [8.724, 6.788, 14.297], [3.308, 7.849, 7.179], [1.358, 3.114, 11.441], [1.2, 7.856, 9.437], [9.614, 0.967, 10.1], [7.058, 3.302, 6.068], [5.897, 8.963, 9.678], [6.443, 9.337, 16.986], [5.545, 3.432, 5.451], [0.199, 7.421, 7.965], [0.021, 2.34, 11.926], [9.388, 8.142, 19.271], [6.723, 4.631, 19.057], [3.906, 4.674, 21.359], [0.024, 4.677, 22.834], [5.529, 9.905, 18.824], [3.113, 8.042, 17.349], [5.322, 6.429, 20.876], [2.792, 6.424, 21.071], [2.466, 1.173, 22.882], [6.076, 6.624, 13.795], [6.57, 2.924, 22.46], [0.275, 6.584, 18.676], [8.043, 6.425, 21.072], [6.571, 9.923, 22.46], [1.489, 1.122, 19.116], [4.151, 2.887, 17.29], [2.51, 10.166, 13.208], [7.715, 8.173, 22.883], [5.275, 4.677, 22.832], [5.319, 2.927, 20.874], [2.912, 4.604, 17.446], [1.321, 9.922, 22.461], [6.689, 8.193, 19.247], [3.226, 4.318, 15.343], [1.32, 6.423, 22.462], [3.907, 8.175, 21.361], [1.634, 6.941, 16.546], [4.108, 6.302, 17.288], [1.32, 2.924, 22.46], [0.025, 1.177, 22.833], [4.154, 8.077, 19.138], [9.158, 4.674, 21.36], [9.157, 8.176, 21.36], [0.024, 8.179, 22.836], [0.07, 2.928, 20.876], [9.126, 2.933, 17.305], [9.47, 1.155, 19.241], [0.071, 6.952, 15.091], [5.505, 6.364, 18.827], [2.793, 9.923, 21.072], [1.574, 2.97, 17.301], [8.019, 4.681, 17.47], [7.716, 1.173, 22.882], [9.441, 4.733, 19.118], [7.921, 8.104, 17.701], [4.18, 4.607, 19.181], [2.465, 8.171, 22.884], [2.792, 2.926, 21.07], [9.422, 6.53, 17.095], [8.042, 9.925, 21.072], [2.737, 1.302, 17.575], [2.466, 4.674, 22.885], [1.508, 5.045, 18.779], [9.156, 1.175, 21.358], [4.225, 1.25, 19.263], [5.572, 2.862, 18.796], [6.875, 6.449, 17.324], [3.906, 1.175, 21.359], [5.274, 1.179, 22.832], [0.072, 6.429, 20.877], [8.043, 2.926, 21.07], [5.274, 8.178, 22.835], [0.193, 10.019, 18.807], [0.071, 9.928, 20.876], [0.966, 10.685, 16.859], [6.135, 1.209, 15.613], [6.571, 6.423, 22.461], [5.321, 9.928, 20.877], [3.914, 10.022, 17.562], [6.705, 1.069, 18.465], [7.716, 4.673, 22.884], [0.057, 2.863, 18.712], [6.666, 3.175, 17.098], [5.344, 3.298, 15.26], [7.619, 4.762, 12.744], [3.378, 0.812, 15.552], [0.387, 5.068, 14.878], [1.653, 3.876, 14.506], [1.085, 7.454, 13.162], [1.673, 6.202, 11.959], [0.989, 9.232, 12.511], [7.905, 1.191, 12.099], [4.629, 8.17, 13.509], [7.721, 1.507, 16.776], [1.068, 8.969, 10.578], [5.189, 3.738, 12.103], [5.078, 10.229, 15.88], [8.32, 7.462, 8.642], [5.874, 9.949, 13.143], [4.13, 8.582, 15.533], [1.438, 8.339, 18.64], [2.859, 2.422, 11.265]]}, "run_times": ["melt and quench of 2 cells with the learned potential PET-MAD, 64 runs (164 atoms): 3,142 to 5,667 s each on 4 vCPUs (AMD EPYC).", "r²SCAN relaxation in VASP, 128 runs (164 atoms): 1,102 to 7,473 s each on 16 vCPUs (AMD EPYC, Intel Xeon).", "HSE06 single point in VASP, 4 runs (164 atoms): 1,458 to 1,995 s each on 16 vCPUs (AMD EPYC, Intel Xeon)."]}